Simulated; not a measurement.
{"formula": "Rb2HoTmS4", "space_group": "P2/m", "property": "effective masses", "method": {"name": "r²SCAN+rVV10 without spin–orbit coupling or phonons, as the bare bands' conductivity masses, averaged over each edge's carriers at 300 K", "program": "Our DFT code and BoltzTraP2 26.3.1", "known_error": "We have no test with 4f electrons in the core, and in our tests against HSE06 with spin–orbit coupling, r²SCAN's mean masses were 8% off for the electrons of 12 semiconductors and 13% off for the holes of nine, which were mostly too light."}, "notes": ["A carrier's mass is the harmonic mean over directions.", "The distance to the next band is the least at one k-point, among the states within 0.1 eV of the edge.", "Real 4f levels, which are left out, can lie within the gap, and then take the place of a band edge.", "Spin–orbit coupling splits a degenerate valence top, and can make the holes' density-of-states mass lighter.", "Coordinates of k are in the reciprocal axes of the conventional cell.", "The remaining notes are on the crystal's structure and ground state.", "Ho and Tm are calculated as trivalent, with their 4f electrons held in the core, so those moments and levels are left out. Their PAW files are pslibrary's, regenerated with an added f projector that was set by agreement with VASP.", "Tm's empty 4f level may really lie below the conduction band, and narrow the gap.", "The gap in r²SCAN+rVV10 is usually too narrow, unless a real 4f level lies inside it."], "structure": {"cell": {"a": 6.923, "b": 3.997, "c": 7.945, "beta": 106.88}, "sites": [["Rb", "1a", 0, 0, 0], ["Rb", "1e", 0.5, 0.5, 0], ["Ho", "1f", 0, 0.5, 0.5], ["Tm", "1g", 0.5, 0, 0.5], ["S", "2m", 0.2329, 0, 0.6925], ["S", "2n", 0.2714, 0.5, 0.3084]], "relaxed_in": "r²SCAN+rVV10", "starting_structure": "a calculated one from the Alexandria database"}, "values": {"electron_mass_mₑ": 0.53, "electron_masses_by_direction_mₑ": {"at 2° from the normal to the ab plane": 0.66, "across that direction": 0.48}, "electron_density_of_states_mass_mₑ": 1.2, "effective_density_of_conduction_states_at_300_K_per_cm3": 3.5e+19, "conduction_bottom_at": "zone-boundary point k = (0.5, 0.5, −0.5)", "distance_to_the_next_conduction_band_eV": 0.0, "hole_mass_mₑ": 0.87, "hole_masses_by_direction_mₑ": {"along b": 0.62, "along a": 0.62, "normal to the ab plane": 4.5}, "hole_density_of_states_mass_mₑ": 1.7, "effective_density_of_valence_states_at_300_K_per_cm3": 5.7e+19, "valence_top_at": "Γ", "distance_to_the_next_valence_band_eV": 0.0}, "ground_state": {"method": "r²SCAN+rVV10", "program": "our DFT code", "energy_above_hull_meV_per_atom": 0, "magnetic_order_without_4f_moments": "none"}, "notes_on_the_results": {"notes": ["The conduction band comes within 0.02 eV of its bottom at Γ too.", "Two bands meet at the conduction bottom, to within 5 meV.", "Two bands meet at the valence top, to within 5 meV."]}, "run_times": {"this_property": ["Our DFT code, r²SCAN+rVV10 single point with band energies, 5 runs (8 atoms, 48 k-points): from 9 s (bands at 80 k-points) to 12 s (bands at 320 k-points) on 16 vCPUs (Intel Xeon), summing to 52 s.", "BoltzTraP2, band interpolation and Boltzmann transport (8 atoms, 5 bands, 600 irreducible k-points): 9 s on 4 vCPUs (AMD EPYC).", "Together these used 14 vCPU-minutes."]}}